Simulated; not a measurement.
{"formula": "CsRb2AgF4", "space_group": "Cmcm", "property": "orbital make-up of the electronic states", "method": {"name": "r²SCAN, with Löwdin's projections of the states", "program": "our DFT code", "known_error": "In our tests on 61 crystals, our DFT code and VASP agreed within 0.05 eV on a centre and 1 point on a share nine times in ten, but another choice of orbitals often changes a share by 10 to 60% of itself, and typically moves a centre by 0.1 eV, or by 0.3 for an early metal's d and 0.7 for a metal's p."}, "notes": ["Our DFT code projects the states on free atoms' orbitals, made orthogonal by Löwdin's method, and our own script averages over energy, so counts and shares are approximate.", "A shell's centre is the mean energy of the middle 80% of its filled states, over all its element's atoms, and its marks are the means around their 10% and 90% points. Its count includes its share of the bonds, so a formally empty shell has one too.", "What a shell has below the lowest energy that is counted, as in the 2s bands of N, O and F, is left out, so its count can be short.", "Energies are from the valence-band top, and states are counted down to −12 eV, or −17 for Cs 5p and Rb 4p. A shell may have gaps between its marks, so its centre is a mean and needn't be a level. Weight in a distant band can pull a mark far out, and the centre too.", "The shares of the highest filled and the lowest empty state are means over any states that are degenerate with them. Those within 0.3 eV can differ, since a flatter band nearby can outweigh that state.", "The empty d shell of Cs isn't projected on, so the other atoms' shares take in part of that weight.", "These states are calculated without spin–orbit coupling, which would split Cs 5p and Rb 4p.", "The remaining notes are on the crystal's structure and ground state.", "r²SCAN puts Cu's and Ag's filled d levels too high, so such a compound's gap is typically 1 to 2 eV too narrow, and can close."], "caution": "Some of these results are doubtful; see the notes after them.", "values": {"filled_shells": {"Cs 5p": {"electrons_per_atom": 5.9, "centre_eV": -6.57, "lower_mark_eV": -6.9, "upper_mark_eV": -5.8}, "Rb 4p": {"electrons_per_atom": 6.0, "centre_eV": -8.57, "lower_mark_eV": -8.8, "upper_mark_eV": -8.3}, "Ag 4d": {"electrons_per_atom": 9.9, "centre_eV": -1.03, "lower_mark_eV": -3.1, "upper_mark_eV": -0.1}, "F 2p": {"electrons_per_atom": 5.8, "centre_eV": -2.01, "lower_mark_eV": -3.2, "upper_mark_eV": -0.8}}, "shares_within_0.3_eV_of_the_valence_band_top_percent": {"Ag 4d": 67, "F 2p": 31, "the rest": 2}, "shares_within_0.3_eV_of_the_conduction_band_bottom_percent": {"F 2p": 7, "the rest": 93}, "shares_of_the_highest_filled_state_percent": {"Ag 4d": 69, "F 2p": 30, "the rest": 1}, "shares_of_the_lowest_empty_state_percent": {"F 2p": 6, "the rest": 94}}, "structure": {"cell": {"a": 4.001, "b": 13.349, "c": 13.544}, "sites": [["Cs", "4c", 0, 0.1163, 0.25], ["Rb", "8f", 0, 0.3701, 0.0461], ["Ag", "4c", 0, 0.8533, 0.25], ["F", "4a", 0, 0, 0], ["F", "4c", 0, 0.4416, 0.25], ["F", "8f", 0, 0.2629, 0.6258]], "relaxed_in": "r²SCAN", "starting_structure": "a calculated one from the Alexandria database"}, "ground_state": {"method": "r²SCAN", "program": "our DFT code", "energy_above_hull_meV_per_atom": 44, "magnetic_order": "none"}, "notes_on_the_results": {"notes": ["The highest energy at which Cs 5p holds most of the states is −6.07 eV, and the next band begins 2.40 eV above that. The highest energy at which Rb 4p holds most of the states is −8.27 eV, and the next band begins 1.20 eV above that.", "The rest of the states lies in shells that aren't named, such as most elements' outer s, or in no orbital, as between the atoms. At the conduction-band bottom it is so large that the named shells are a poor description. Most metals' empty p shells aren't projected on, so their neighbours' counts and shares take in part of that weight."]}, "run_times": {"this_property": ["Our DFT code, r²SCAN single point with density of states (16 atoms, 147 k-points, 900-point k-mesh for the density of states): 55 s on 16 vCPUs (Intel Xeon)."]}}